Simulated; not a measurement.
{"formula": "Eu2MnSbO7", "space_group": "Imma", "property": "magnetic ground state among collinear orders", "method": {"name": "r²SCAN+U (U = 1.7 eV on Mn)", "program": "dft", "known_error": "On oxides and halides with a U in our tests, it told rightly whether a magnet has a net moment or is an antiferromagnet in 158 of 184, missed measured ordered moments by 0.3 μB on average, and gave an order to 10 of 11 that really have none. Its competing phases and elements may have used any of our builds. Put on one zero, their energies agreed within 0.13 meV per atom in nine of ten, but about one magnetic run in fifty ended in another state."}, "notes": ["The moments are spins alone, and a site's is that within a sphere whose radius is about 0.4 of its atom's shortest bond.", "A label such as Eu1 counts that element's sites, in the structure's order.", "The values with spin–orbit coupling rest on a further run, with no atom moved and the spins started along c. All the others leave it out.", "The polarisation is averaged over about 0.1 eV.", "r²SCAN can make the volume of a compound of divalent Eu 5% too small. It also binds trivalent Eu too weakly, by about 0.6 eV for each Eu atom beyond its usual error, in our test against measurement."], "caution": "Some of these results are doubtful; see the notes after them.", "values": {"magnetic_order": "ferromagnetic", "kind_of_order_is_decided_in_this_method": true, "net_moment_μB_per_formula_unit": 16.0, "magnetisation_T": 1.35, "site_moments_μB": {"Eu1": 6.07, "Eu2": 6.08, "Mn": 3.25, "O1": -0.1, "O3": -0.11, "O4": -0.04}, "spin_polarisation_at_fermi_level_percent": 100, "whole_band_gap_of_the_insulating_spin_eV": 3.81, "with_spin_orbit": {"sizes_of_spin_moments_μB": {"Eu": 6.04, "Mn": 3.26}, "net_spin_moment_μB_per_formula_unit": 15.95}, "without_it_on_the_same_k_points": {"sizes_of_spin_moments_μB": {"Eu": 6.08, "Mn": 3.25}, "net_spin_moment_μB_per_formula_unit": 16.0}, "list_of_orders": [{"order": "parallel spins", "energy_meV_per_magnetic_atom": 0}, {"order": "spins opposed in half of the Mn–Mn pairs at 3.61 Å, half at 6.36 Å, 1/4 of the Eu1–Eu2 pairs at 3.66 Å and none of the Eu1–Eu1 pairs at 3.70 Å", "energy_meV_per_magnetic_atom": 17.1}, {"order": "spins opposed in none of the Mn–Mn pairs at 3.61 Å, none at 6.36 Å, all of the Eu1–Eu2 pairs at 3.66 Å and none of the Eu1–Eu1 pairs at 3.70 Å", "energy_meV_per_magnetic_atom": 20}, {"order": "spins opposed in all of the Mn–Mn pairs at 3.61 Å, none at 6.36 Å, half of the Eu1–Eu2 pairs at 3.66 Å and none of the Eu1–Eu1 pairs at 3.70 Å", "energy_meV_per_magnetic_atom": 23}, {"order": "Eu opposed to Mn", "energy_meV_per_magnetic_atom": 26}]}, "structure": {"cell": {"a": 7.212, "b": 7.396, "c": 10.349}, "sites": [["Eu", "4a", 0, 0, 0], ["Eu", "4c", 0.25, 0.25, 0.25], ["Mn", "4d", 0.25, 0.25, 0.75], ["Sb", "4b", 0, 0, 0.5], ["O", "4e", 0, 0.25, 0.1235], ["O", "4e", 0, 0.25, 0.4233], ["O", "4e", 0, 0.25, 0.8233], ["O", "16j", 0.2023, 0.0451, 0.6247]], "relaxed_in": "r²SCAN+U (U = 1.7 eV on Mn)", "starting_structure": "a calculated one from the Materials Project"}, "ground_state": {"method": "r²SCAN+U", "program": "dft", "energy_above_hull_meV_per_atom": 0}, "notes_on_the_results": {"notes": ["By their coarse meshes of k-points, the list's energies can be several meV off.", "Its Eu has a moment of about 6 μB, which marks it as trivalent, or nearly so. The real trivalent ion has no moment in its ground state, since its orbital moment, which is left out here, cancels its spin. r²SCAN+U also puts its one empty majority-spin 4f level at or just above the Fermi level, which closes any real gap or makes it far too narrow.", "This is the lowest state found from 20 collinear starts. The list's distances and energies, per Eu or Mn atom, are from rougher runs with fewer k-points, on the structure relaxed from parallel spins. With the two compared states relaxed and with the full k-points, the best other state lies 16.2 meV per Eu or Mn atom higher. The list leaves out further states, from +21 up.", "The electrons with a U may settle in several states, and this is the lowest that a search found in this cell.", "It is a half-metal, with its gap in the minority spin. r²SCAN puts europium's filled 4f states too high, which often closes a gap, and then makes its magnetic order and spin polarisation unreliable. In that functional the crystal's electrons nearly fill whole bands, so the real one may well be a semiconductor."]}}